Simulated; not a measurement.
{"fragment": "Ru(C2H5)(CO)", "formula": "RuC3H5O", "face": "Ru(10-11)", "about": "Part of a network of reactions for the thermal atomic layer deposition of Ru on itself. The slab was cut from the crystal at rev-vdW-DF2's lattice (a = 2.711, c = 4.276 Å), and is 6.5 Å thick, with its lowest 50% of atoms held. In rev-vdW-DF2 its surface energy is 10% above that of the lowest face that was tried, (0001). In rev-vdW-DF2's tests of this slab with Cl, CO and an adatom, a finer k-mesh than the energies' moved an energy of adsorption by up to 0.02 eV (1.0%), a wider cell (where the site was the same) by 0.008 eV (0.4%), and more held layers by 0.09 eV (4.8%), where the percentages are of those energies' mean size.", "method": "Plane-wave PAW DFT. rev-vdW-DF2 made the structures and vibrations, from starts that learned potentials proposed, and r²SCAN+rVV10, optB88-vdW and RPBE are single points on those structures. optB88-vdW is close kin to rev-vdW-DF2, so their agreement shows little, and RPBE has no dispersion, so it binds large fragments too weakly. A star marks what is adsorbed. Each fragment is alone in its cell on a clean face, where a film that grows is crowded and rough. Energies are electronic, with no zero-point energy unless they say so. The slab is Ru56, with its lowest 28 atoms held, in a cell of 0.93 nm² by 25 Å, with a dipole correction. Its k-mesh is 2×2 shifted for structures and 3×3 for energies, which are extrapolated from a Gaussian smearing of 0.2 eV. Each energy had a search for lower electronic states. rev-vdW-DF2's also tested for a magnet, and the other methods have spin only where it found one. Free molecules and solids were relaxed in rev-vdW-DF2 too, in cells and meshes of their own, and each method has one cutoff for them and the slab. Atoms count as bonded within 1.22 times the sum of their covalent radii plus 0.1 Å, and hollows of different stacking aren't told apart. Wavenumbers are with the slab held still, so by the reduced mass the stretch of a bond to one of its atoms is too low, by up to about half where that atom is much the lighter.", "search": "The learned potential PET-MAD relaxed 112 starts, which were made by docking it at random sites. It then tried 96 changes to the lowest. Another learned potential relaxed 144 more starts. DFT relaxed 5 of the proposed structures.", "known_errors": ["Against 9 binding energies of H, O and small molecules on Ru, Rh and Ir, derived from measurements, the mean absolute error was 0.33 eV (29% of the mean size) in rev-vdW-DF2, 0.49 (43%) in r²SCAN+rVV10, 0.33 (29%) in optB88-vdW and 0.29 (25%) in RPBE. In rev-vdW-DF2, all of them were too strong. RPBE's error is mostly that of NH₃ and two alkanes, which it binds too weakly or not at all. In rev-vdW-DF2, 7 differences between them of over 0.2 eV (0.61 on average) were 25% off, and 100% had the right sign. So rev-vdW-DF2 missed our pass mark (0.2 eV and 25%, with differences under 50% off and 85% right in sign). Trends between faces are barely tested. No measured case had a halogen, a precursor or a large ligand, or was on Mo or a compound.", "In all 26 whole reactions that were checked against tabulated enthalpies (of metal halides, carbonyls and RuO₄), all four methods put the way from the gaseous precursor to the film too far uphill, by a mean 1.6 to 1.9 eV a molecule (47% to 57% of the mean size). Their spread doesn't show this error, and how it's shared among the steps is unknown.", "A random 75 early fragments were searched again, about three times as hard and from another seed. In rev-vdW-DF2 that found a state over 0.1 eV lower (3% of a mean formation energy) in 6 of them, by at most 0.8 eV. The larger ones among them had had about 50 to 65 starts on PET-MAD, where later ones have 112."], "first_starts_that_became_something_else_on_PET-MAD": {"Ru(C2H5)* + CO*": 14}, "formation_energy_eV": {"reaction": "Ru(solid) + 3 CH4(g) + H2O(g) → Ru(C2H5)(CO)* + 4.5 H2(g)", "rev-vdW-DF2": 2.13, "r²SCAN+rVV10": 2.22, "optB88-vdW": 2.12, "RPBE": 3.27, "range": "1.15 eV, 47% of their mean size (0.10 eV without RPBE)", "signs": "agree"}, "in_rev-vdW-DF2": {"bonded": "Ru to 4 Ru; C to 3 Ru; O to 1 Ru", "bonds_to_the_slab_Å": {"Ru1–Ru(s)": [2.52, 2.55, 2.66, 2.67], "C9–Ru(s)": [2.19, 2.23, 2.25], "O10–Ru(s)": [2.19]}, "own_bonds_Å": {"Ru1–C2": 2.06, "Ru1–C5": 2.34, "C2–C5": 1.49, "Ru1–H7": 1.89, "C5–H7": 1.2, "Ru1–C9": 1.97, "C9–O10": 1.25}, "bader_charge_e": -0.4, "bader_charges_e": {"Ru1": 0.33, "C2": -0.16, "C5": -0.06, "C9": 0.38, "O10": -1.06}, "work_function_eV": {"clean": 5.2, "with_it": 4.44}, "d_band_centre_of_the_bonded_atoms_when_clean_eV": -1.38, "largest_move_of_a_slab_atom_Å": 0.14, "wavenumbers_cm-1": "53 65 85 107 126 165 173 264 275 311 351 395 484 500 629 822 884 1036 1042 1105 1287 1395 1415 1420 1575 2037 2983 3004 3051 3078", "poses_and_their_eV_above_it_on_the_structures_mesh": [["Ru to 4 Ru; C to 3 Ru; O to 1 Ru", 0.0], ["Ru to 4 Ru; C to 3 Ru", 0.02], ["Ru to 4 Ru; C to 3 Ru; O to 1 Ru", 0.03], ["Ru to 4 Ru; C to 1 Ru; C to 2 Ru; O to 1 Ru", 0.11]], "structure_Å": "Ru1 0.00 0.00 1.64; C2 0.21 0.13 3.68; H3 0.77 -0.71 4.10; H4 0.60 1.10 4.00; C5 -1.27 -0.01 3.60; H6 -1.67 -0.94 4.03; H7 -1.68 -0.12 2.48; H8 -1.85 0.86 3.93; C9 1.96 0.04 1.44; O10 3.01 0.02 2.13; Ru(s) 1.37 1.35 -0.21; Ru(s) 1.35 -1.37 -0.21; Ru(s) -1.30 1.45 0.04; Ru(s) -1.31 -1.49 0.03; Ru(s) 3.70 -0.02 0.05"}, "run_times": ["a search for a fragment's poses with the learned potential PET-MAD (66 atoms): 1,123 s on 16 vCPUs (Intel Xeon).", "relaxations with a learned potential, and not DFT (66 atoms): 36 s on one shared H100.", "rev-vdW-DF2 relaxation of a slab, 6 runs (56 to 66 atoms): 27 to 544 s each on 16 vCPUs (AMD EPYC, Intel Xeon).", "rev-vdW-DF2 single point on a slab, with a search for lower electronic states, 3 runs (56 to 66 atoms): 19 to 386 s each on 16 vCPUs (AMD EPYC).", "r²SCAN+rVV10 single point on a slab, with a search for lower electronic states, 2 runs (56 to 66 atoms): 107 to 314 s each on 16 vCPUs (AMD EPYC, Intel Xeon).", "optB88-vdW single point on a slab, with a search for lower electronic states, 2 runs (56 to 66 atoms): 43 to 68 s each on 16 vCPUs (AMD EPYC, Intel Xeon).", "RPBE single point on a slab, with a search for lower electronic states, 2 runs (56 to 66 atoms): 29 to 30 s each on 16 vCPUs (AMD EPYC).", "rev-vdW-DF2 force constants of an adsorbate by finite differences in the DFT code, 2 runs (66 atoms): 897 to 970 s each on 16 vCPUs (Intel Xeon)."]}